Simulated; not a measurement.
{"formula": "MgVF6", "space_group": "P-1", "property": "surface energy and band edges", "of": {"face": "(1 0 1)", "termination": "F, with 2 F at 1.40 Å beneath it as cut"}, "method": {"name": "r²SCAN+U (U = 1 eV on V) on a slab, with HSE06 for the band edges that are marked so", "program": "dft", "known_error": "Magnets with a gap are untested, and on ten faces of other crystals ionisation energies were on average 0.8 eV too low in r²SCAN and 0.4 eV off in HSE06, and up to 1.7 and 1.1 too low. No slab in those tests had a U."}, "notes": ["The slab was started in the crystal's magnetic order, and no other was tried at the face.", "The band edges are the crystal's own, and leave out the face's states in the gap.", "The moments are sizes, for each element's outermost atoms, however deep those lie. Each is within a sphere whose radius is about 0.4 of its atom's shortest bond, so a change in that bond at the face changes the value by that alone.", "The cut parts a slightly buckled plane of atoms, and a face that ends in the whole plane can have very different values.", "The cut breaks 7.4 Mg–F (1.99 Å) bonds per nm², for the two new faces together.", "The slab is bare and stoichiometric. A learned potential (PET-OMat) chose its cut and starting positions, from which r²SCAN+U relaxed it, with its middle held. A reconstruction may have been missed.", "The remaining notes are on the crystal's structure and ground state.", "In our tests on five chlorides and bromides, the gap in r²SCAN with a U was up to 1.5 eV too narrow. We have tested no fluoride, whose gap may be several eV too narrow.", "r²SCAN+U can choose the wrong magnetic order, or give one to a crystal that really has none.", "A U can give moments to a compound with one d electron that really has none, as it does the metal SrVO₃, and VO₂, whose ions really pair.", "With a U, an order of the d orbitals can distort a crystal far more than it really does."], "caution": "Some of these results are doubtful; see the notes after them.", "structure": {"cell": {"a": 5.068, "b": 5.091, "c": 5.312, "alpha": 62.1, "beta": 61.61, "gamma": 60.46}, "sites": [["Mg", "1a", 0, 0, 0], ["V", "1h", 0.5, 0.5, 0.5], ["F", "2i", 0.1528, 0.7409, 0.7437], ["F", "2i", 0.2662, 0.6446, 0.2533], ["F", "2i", 0.3612, 0.1617, 0.7358]], "relaxed_in": "r²SCAN+U (U = 1 eV on V)", "starting_structure": "a calculated one from the Materials Project", "slab": {"atoms": 40, "thickness_A": 18.4, "surface_cell": {"a": 5.09, "b": 5.32, "gamma": 89.9}}}, "values": {"surface_energy_J_per_m2": 0.32, "ionisation_energy_eV": 7.79, "electron_affinity_eV": 6.4, "ionisation_energy_hse06_eV": 9.25, "electron_affinity_hse06_eV": 5.94, "gap_at_face_eV": 1.11, "filled_surface_states_above_valence_top_eV": 0.27, "tensile_surface_stress_averaged_over_directions_N_per_m": 0.1, "outer_atoms_move_out_from_slab_middle_A": {"F": 0.03}, "moment_within_spheres_of_topmost_atoms_μB": {"V": 0.75}, "their_moment_within_spheres_in_the_crystal_μB": {"V": 0.79}}, "ground_state": {"method": "r²SCAN+U", "program": "dft", "energy_above_hull_meV_per_atom": 0, "magnetic_order": "ferromagnetic", "kind_of_order_is_decided_in_this_method": false}, "notes_on_the_results": {"notes": ["In HSE06 the crystal and the slab may have their open shells in different states, so its band edges are less sure.", "In the slab's middle, the orbitals that have a U started from the crystal's own filling. Near its faces they went on from a thinner slab's, which had started from that too. The free atoms were slightly shaken. Some or all of the outer V ions ended in another filling than the crystal's. The outer ions' other fillings weren't searched, and one may lie lower.", "The remaining notes are on the crystal's structure and ground state.", "The crystal's relaxation began in space group R-3 with 8 atoms in the primitive cell, and didn't keep that symmetry.", "The magnetic order is undecided, since the lowest states are too close to rank with confidence.", "The gap depends on the order: in r²SCAN+U and on the same k-points, another state, with opposed spins and no net moment, has a gap that is 0.06 eV wider."]}, "run_times": {"this_property": ["The learned potential PET-OMat, first guess at the structure, which DFT may not use (8 atoms): 15 s on 4 vCPUs (Intel Xeon).", "The learned potential PET-OMat, screening and relaxations of candidate slabs, 3 runs (at most 96 atoms): from 50 s (1 face) to 4.0 min (12 faces) on 16 vCPUs, summing to 5.8 min.", "r²SCAN+U relaxation in a fixed cell, 9 runs (spin-polarised): from 9 s (8 atoms, 112 k-points, 5 steps) to 2.4 min (40 atoms, 25 k-points, cell with vacuum, 6 steps) on 16 vCPUs (Intel Xeon), summing to 10 min.", "r²SCAN+U single point, 3 runs (8 atoms, 112 k-points, spin-polarised): 14 to 15 s each on 4 vCPUs (Intel Xeon), summing to 43 s.", "r²SCAN+U single point, 9 runs (spin-polarised): from 11 s (24 atoms, 9 k-points, cell with vacuum) to 3.0 min (40 atoms, 36 k-points, cell with vacuum) on 16 vCPUs (Intel Xeon), summing to 6.2 min.", "r²SCAN+U single point with band energies, 2 runs (40 atoms, bands at 38 k-points, spin-polarised, cell with vacuum): 83 s (16 k-points) and 3.7 min (36 k-points) on 16 vCPUs (Intel Xeon).", "r²SCAN+U single point with band energies (8 atoms, 4×4×4 k-mesh, bands at 1 k-point, spin-polarised): 10 s on 4 vCPUs (Intel Xeon).", "HSE06 single point with band energies (8 atoms, 4×4×4 k-mesh, bands at 3 k-points, spin-polarised): 33 s on 16 vCPUs (AMD EPYC).", "HSE06 single point, 2 runs (24 atoms, spin-polarised, cell with vacuum): 16 min (12 k-points) and 60 min (9 k-points) on 16 vCPUs (Intel Xeon).", "Together these used 28 vCPU-hours.", "These runs were for 3 cuts of its faces together."]}}